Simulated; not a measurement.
{"formula": "NaInSnS4", "space_group": "I-4", "property": "effective masses", "method": {"name": "r²SCAN+rVV10 without spin–orbit coupling or phonons, as the bare bands' conductivity masses, averaged over each edge's carriers at 300 K", "program": "The DFT code and BoltzTraP2 26.3.1", "known_error": "In our tests against HSE06 with spin–orbit coupling, r²SCAN's mean masses were 8% off for the electrons of 12 semiconductors and 13% off for the holes of nine, which were mostly too light."}, "notes": ["A carrier's mass is the harmonic mean over directions.", "The distance to the next band is the least at one k-point, among the states within 0.1 eV of the edge.", "The remaining notes are on the crystal's structure and ground state.", "The gap in r²SCAN+rVV10 is typically 20 to 30% too narrow, by our tests."], "caution": "The crystal's structure or ground state is in some doubt; see the notes after the results.", "structure": {"cell": {"a": 6.399, "c": 8.996}, "sites": [["Na", "2a", 0, 0, 0], ["In", "2c", 0, 0.5, 0.25], ["Sn", "2b", 0, 0, 0.5], ["S", "8g", 0.2242, 0.2227, 0.3563]], "relaxed_in": "r²SCAN+rVV10", "starting_structure": "a calculated one from the Alexandria database"}, "values": {"electron_mass_mₑ": 0.34, "electron_masses_by_direction_mₑ": {"in the ab plane": 0.33, "along c": 0.36}, "electron_density_of_states_mass_mₑ": 0.33, "effective_density_of_conduction_states_at_300_K_per_cm3": 4.7e+18, "conduction_bottom_at": "Γ", "distance_to_the_next_conduction_band_eV": 1.15, "hole_mass_mₑ": 1.8, "hole_masses_by_direction_mₑ": {"in the ab plane": 2.4, "along c": 1.2}, "hole_density_of_states_mass_mₑ": 2.0, "effective_density_of_valence_states_at_300_K_per_cm3": 7.3e+19, "valence_top_at": "Γ", "distance_to_the_next_valence_band_eV": 0.18}, "ground_state": {"method": "r²SCAN+rVV10", "program": "dft", "energy_above_hull_meV_per_atom": 81, "magnetic_order": "none"}, "notes_on_the_results": {"notes": ["The remaining notes are on the crystal's structure and ground state.", "The crystal lies 81 meV per atom above another structure of this formula, one from our own calculations in space group P2/m."]}, "run_times": {"this_property": ["r²SCAN+rVV10 single point with band energies, 2 runs (7 atoms, 4×4×4 k-mesh): 8 s (bands at 29 k-points) and 14 s (bands at 52 k-points) on 4 vCPUs (Intel Xeon).", "r²SCAN+rVV10 single point with band energies, 4 runs (7 atoms, 4×4×4 k-mesh): from 10 s (bands at 206 k-points) to 18 s (bands at 280 k-points) on 16 vCPUs (Intel Xeon), summing to 50 s.", "BoltzTraP2, band interpolation and Boltzmann transport (7 atoms, 4 bands, 543 irreducible k-points): 22 s on 4 vCPUs (AMD EPYC).", "Together these used 16 vCPU-minutes."]}}